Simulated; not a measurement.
{"formula": "MgAu2Ga2", "space_group": "P6_3/mmc", "property": "optical response and colour of a metal", "method": {"name": "r²SCAN", "program": "dft", "known_error": "In our tests on 21 metals, its reflectance near 633 nm missed the measured one by 4 percentage points in the median, but by 19 to 28 in copper, TiN and AuAl₂, and in an earlier test by 38 in VN."}, "notes": ["The spectrum is that of independent particles, without local fields or spin–orbit coupling. The free electrons' damping isn't calculated, but taken as 0.1 eV. The transitions between bands are smeared by 0.1 eV, and their lifetimes, which would smooth peaks and dips, are left out.", "A reflectance is a flat surface's at normal incidence, and the colour is that of its mirror reflection in daylight. They and ε are means over polarisations. The film is free-standing and has that mean ε, and the sunlight is AM1.5G. The sphere is far smaller than the wavelength, and a value for a range is a mean over photon energy. The dip is the lowest clear local minimum from 390 to 750 nm, and its place is only rough.", "r²SCAN puts the filled d bands of Au too high, so any transitions from them begin too low, in a true metal by some tenths of an eV.", "The lowest plasmon is taken as the first energy at which ε₁ rises through zero with an ε₂ under 2, or under 5 if that zero is sharp. The strongest peak of energy loss can lie far higher. Over 8 eV ε₁ often grazes zero, so the plasmon can be many eV wide, and another zero could have counted. Its energy hasn't been tested against measurement."], "structure": {"cell": {"a": 4.313, "c": 12.184}, "sites": [["Mg", "2b", 0, 0, 0.25], ["Au", "4f", "1/3", "2/3", 0.1348], ["Ga", "4f", "1/3", "2/3", 0.5782]], "relaxed_in": "r²SCAN", "starting_structure": "a calculated one, made by putting other elements into a structure from the Materials Project or the Crystallography Open Database and relaxing it with the learned potential PET-OMat"}, "values": {"unscreened_plasma_energy_of_free_electrons_eV": 7.42, "least_unscreened_plasma_energy_over_polarisations_eV": 7.12, "polarisation_of_plasmon_and_onset": "along c", "lowest_plasmon_eV": 9.3, "interband_onset_eV": null, "reflectance_percent": {"450 nm": 65, "550 nm": 69, "633 nm": 74, "650 nm": 74}, "permittivity_at_633_nm": {"ε1": -17, "ε2": 17}, "dip_in_reflectance": {"wavelength_nm": 460, "reflectance_percent": 64}, "interband_ε2": {"0.5 eV": 85, "0.75 eV": 31, "1 eV": 16, "1.25 eV": 16, "1.5 eV": 20, "2 eV": 15, "3 eV": 9.1, "5 eV": 4.1}, "plasmonic_quality_−ε1/ε2_at_633_nm": 1.0, "colour_CIELAB": {"L*": 87, "a*": 3, "b*": 3, "C*": 4}, "sunlight_absorbed_by_an_opaque_piece_percent": 23, "daylight_through_a_10_nm_film_percent": 26, "width_of_hyperbolic_range_eV": 0.0, "absorption_of_a_small_sphere_in_water_um2_per_um3": {"400 to 700 nm": 15, "700 to 1350 nm": 3.4}, "mean_interband_ε2_from_800_to_2500_nm": 28}, "ground_state": {"method": "r²SCAN", "program": "dft", "energy_above_hull_meV_per_atom": 22, "magnetic_order": "none"}, "notes_on_the_results": {"notes": ["The free electrons' plasma energy is 7.42 eV (7.1 across c and 8.0 along c). The plasmon is given for light polarised along c, where the crystal conducts best. With the transitions between bands, the lowest plasmon lies at 9.30 eV, where that polarisation's ε₁ rises through zero and ε₂, with the free electrons' part, is 1.5.", "Up to 8 eV, the mean ε₂ of the transitions between bands has a local peak of 19 at 1.7 eV. For light polarised along c, the ε₂ of the transitions between bands is already over 1 at 0.3 eV, the lowest energy that is looked at, so no onset is given. A clear window, in which it stays under 1 just above the plasmon, is looked for only where the plasmon lies under 5 eV.", "The absorption of a small sphere of it in water has no strong, clear peak between 0.5 and 5 eV, but rises to 118 μm² per μm³ by 5 eV. The sphere's plasmon needs ε₁ near −3.5 and a small ε₂."]}, "run_times": {"this_property": ["r²SCAN single point with independent-particle optics (10 atoms, 400 k-points, 134 bands, k·p interpolation between the k-points): 94 s on 4 vCPUs (AMD EPYC)."]}}